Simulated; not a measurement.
{"series": "As in place of Si at the grain boundaries of MoSi2 (C11b)", "what_changes": "the boundary", "about": "These values are gathered from the members' own records, and the series may have further members that aren't given here. A pair of members is compared in the methods that have both. The methods disagree on it if two put it in opposite orders, each by more than any stated margin, and it's otherwise too close to tell if one is within that margin. Signs are counted likewise. A percentage is null where the mean size is within the margin. Agreement between methods doesn't show that they're right.", "quantities": [{"quantity": "segregation energy, in eV: the guest's lowest form at the boundary less its lowest in the bulk, so negative where it's bound", "methods_and_checks": [{"for": ["(103)[010] symmetric tilt boundary", "(211) twin boundary", "(114)[1-10] symmetric tilt boundary"], "about": "r²SCAN relaxations, from a learned potential's search, with the other methods as single points on those structures, scaled to their own lattices. They're at 0 K, with one guest in a small periodic cell. A guest is kept to its named sort of site, in the bulk too, though it may prefer another. In our tests on 6 cases in conducting compounds, twice the area moved the lowest segregation energy by 0.03 eV on average (3% of the mean size, and at most 0.05 eV), and the change in the work of separation by 0.02 eV on average (2% of the mean size, and at most 0.03 eV). Harder searches on other potentials found a form over 0.05 eV lower, in the bulk or at the boundary, in 1 of 20 random cases, and on the faces in 1 of 20. The wider cells were of NiAl, RuAl and TiN, the searches were in those, ZrN and TaN, and neither had a silicide or an antisite. The perfect crystal's energy, from which a segregation energy counts, is corrected to a cell of 432 sites, by a method's own change there, or else by that of r²SCAN (or RPBE, for RPBE+D4). In MoSi2 and WSi2 a defect's energy can converge slowly with the cell's size. So a weak binding's sign may differ at a lower coverage. Too few measurements could be compared to pass or fail our segregation energies in conducting compounds. Against the only one, a loosely measured free energy in NiAl, r²SCAN bound the guest too strongly, by 438% of the measured size."}, {"for": ["(112)[1-10] symmetric tilt boundary"], "about": "r²SCAN relaxations, from a learned potential's search, with the other methods as single points on those structures, scaled to their own lattices. They're at 0 K, with one guest in a small periodic cell. A guest is kept to its named sort of site, in the bulk too, though it may prefer another. In our tests on 6 cases in conducting compounds, twice the area moved the lowest segregation energy by 0.03 eV on average (3% of the mean size, and at most 0.05 eV), and the change in the work of separation by 0.02 eV on average (2% of the mean size, and at most 0.03 eV). Harder searches on other potentials found a form over 0.05 eV lower, in the bulk or at the boundary, in 1 of 20 random cases, and on the faces in 1 of 20. The wider cells were of NiAl, RuAl and TiN, the searches were in those, ZrN and TaN, and neither had a silicide or an antisite. In MoSi2 and WSi2 a defect's energy can converge slowly with the cell's size. So a weak binding's sign may differ at a lower coverage. For Si sites at this twin the two cells' errors mostly cancel, so the perfect crystal's usual cell is kept. Too few measurements could be compared to pass or fail our segregation energies in conducting compounds. Against the only one, a loosely measured free energy in NiAl, r²SCAN bound the guest too strongly, by 438% of the measured size."}], "members": [{"member": "(103)[010] symmetric tilt boundary", "r²SCAN": -0.06, "PBEsol": -0.04, "RPBE": -0.05}, {"member": "(211) twin boundary", "r²SCAN": -0.44, "PBEsol": -0.45, "RPBE": -0.52}, {"member": "(112)[1-10] symmetric tilt boundary", "r²SCAN": -0.67, "PBEsol": -0.66, "RPBE": -0.64}, {"member": "(114)[1-10] symmetric tilt boundary", "r²SCAN": -0.52, "PBEsol": -0.47, "RPBE": -0.47}], "agreement": {"margin": 0.05, "all methods": {"on_each_member's_sign": {"agree": 3, "disagree": 0, "too_close_to_tell": 1}, "on_each_pair's_order": {"agree": 5, "disagree": 0, "too_close_to_tell": 1}}, "PBEsol against r²SCAN": {"on_each_member's_sign": {"agree": 3, "disagree": 0, "too_close_to_tell": 1}, "on_each_pair's_order": {"agree": 5, "disagree": 0, "too_close_to_tell": 1}, "mean_difference": 0.0175, "mean_absolute_difference_as_percent_of_the_mean_size": 5.3, "mean_absolute_difference_in_changes_between_members_as_percent_of_their_mean_size": 9.9}, "RPBE against r²SCAN": {"on_each_member's_sign": {"agree": 3, "disagree": 0, "too_close_to_tell": 1}, "on_each_pair's_order": {"agree": 5, "disagree": 0, "too_close_to_tell": 1}, "mean_difference": 0.0025, "mean_absolute_difference_as_percent_of_the_mean_size": 10.1, "mean_absolute_difference_in_changes_between_members_as_percent_of_their_mean_size": 21.5}}}, {"quantity": "change in the ideal work of separation, in eV for each guest, when the boundary is parted into two free faces, with the guest in its lowest form on or just under either face", "methods_and_checks": ["r²SCAN relaxations, from a learned potential's search, with the other methods as single points on those structures, scaled to their own lattices. They're at 0 K, with one guest in a small periodic cell. A guest is kept to its named sort of site, in the bulk too, though it may prefer another. In our tests on 6 cases in conducting compounds, twice the area moved the lowest segregation energy by 0.03 eV on average (3% of the mean size, and at most 0.05 eV), and the change in the work of separation by 0.02 eV on average (2% of the mean size, and at most 0.03 eV). Harder searches on other potentials found a form over 0.05 eV lower, in the bulk or at the boundary, in 1 of 20 random cases, and on the faces in 1 of 20. The wider cells were of NiAl, RuAl and TiN, the searches were in those, ZrN and TaN, and neither had a silicide or an antisite. Too few measurements could be compared to pass or fail our changes to cohesion in conducting compounds. r²SCAN had the right sign for 0 of 2 guests that mechanical tests find to strengthen NiAl's boundaries, or for 2 of 2 with the guest left where the cut finds it. No other compound was checked."], "members": [{"member": "(103)[010] symmetric tilt boundary", "r²SCAN": -1.31, "PBEsol": -1.24, "RPBE": -1.29}, {"member": "(211) twin boundary", "r²SCAN": -1.38, "PBEsol": -1.19, "RPBE": -1.2}, {"member": "(112)[1-10] symmetric tilt boundary", "r²SCAN": -1.24, "PBEsol": -1.06, "RPBE": -1.15}, {"member": "(114)[1-10] symmetric tilt boundary", "note": "In r²SCAN, on the faces, the cell without the guest is magnetic, which may be an artefact. So its faces are metastable, and the value of a guest that disturbs them is unsure by up to about 0.4 eV.", "r²SCAN": -1.35, "PBEsol": -1.09, "RPBE": -1.29}], "agreement": {"margin": 0.05, "all methods": {"on_each_member's_sign": {"agree": 4, "disagree": 0}, "on_each_pair's_order": {"agree": 1, "disagree": 2, "too_close_to_tell": 3}}, "PBEsol against r²SCAN": {"on_each_member's_sign": {"agree": 4, "disagree": 0}, "on_each_pair's_order": {"agree": 2, "disagree": 0, "too_close_to_tell": 4}, "mean_difference": 0.175, "mean_absolute_difference_as_percent_of_the_mean_size": 13.3, "mean_absolute_difference_in_changes_between_members_as_percent_of_their_mean_size": 126.1}, "RPBE against r²SCAN": {"on_each_member's_sign": {"agree": 4, "disagree": 0}, "on_each_pair's_order": {"agree": 2, "disagree": 1, "too_close_to_tell": 3}, "mean_difference": 0.0875, "mean_absolute_difference_as_percent_of_the_mean_size": 6.6, "mean_absolute_difference_in_changes_between_members_as_percent_of_their_mean_size": 110.9}}}]}